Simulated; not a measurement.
{"formula": "Cs3(B12H12)Br", "space_group": "R-3m", "property": "Seebeck coefficient against doping and temperature", "of": {"carriers": "holes"}, "method": {"name": "Boltzmann equation at a constant relaxation time, on HSE06's bands with spin–orbit coupling, as our own script fitted them to its levels and r²SCAN's", "program": "The DFT code and BoltzTraP2 26.3.1", "known_error": "In our only tests with gaps over 1 eV in r²SCAN, on three oxides and TiCoSb, whose gaps reach 2.2 eV, it fell short of all 14 measured coefficients, typically by a third."}, "notes": ["BoltzTraP2 interpolated the bands from 94 k-points that symmetry leaves distinct, and misses further points near the edges by about 1 meV.", "Each mass is that of one parabolic band with as many holes and the same conductivity or Seebeck coefficient.", "The values without an axis are for grains of all orientations side by side.", "While one sign of carrier conducts, the coefficient depends on how the relaxation time changes with energy, and not on its length. The second set of values has scattering in proportion to the density of states, which in doped crystals missed measurements by more, nearly always falling short, and sometimes had the wrong sign.", "The highest power factor is sought among the dopings of 10¹⁷ to 10²¹ per cm³ that give the coefficient the carriers' own sign, and leave the Fermi level within 0.5 eV of the gap.", "Doping only moves the Fermi level in the static crystal's bands, which is crude at 10²¹ per cm³. Phonon drag and polarons are left out, and whether the crystal can be so doped or so heated isn't calculated.", "The remaining notes are on the crystal's structure and ground state.", "The gap in r²SCAN is typically 20 to 30% too narrow, by our tests."], "values": {"net_doping_per_cm3": [1e+18, 1e+19, 1e+20, 1e+21], "seebeck_coefficient_microvolt_per_K": {"300 K": [710, 512, 314, 122], "600 K": [761, 563, 364, 164], "900 K": [782, 583, 384, 182]}, "seebeck_coefficient_with_scattering_by_density_of_states_microvolt_per_K": {"300 K": [686, 488, 292, 113], "600 K": [756, 557, 359, 164], "900 K": [782, 584, 385, 185]}, "seebeck_coefficient_by_axis_microvolt_per_K": {"a": {"300 K": [708, 510, 312, 120], "600 K": [760, 561, 362, 163], "900 K": [781, 582, 383, 181]}, "c": {"300 K": [715, 516, 319, 129], "600 K": [766, 568, 369, 168], "900 K": [784, 585, 386, 183]}}, "conductivity_over_relaxation_time_1e18_per_ohm_m_s": {"300 K": [0.0095, 0.095, 0.93, 8.1], "600 K": [0.0072, 0.072, 0.72, 6.5], "900 K": [0.0059, 0.059, 0.58, 5.3]}, "conductivity_over_relaxation_time_by_axis_1e18_per_ohm_m_s": {"a": {"300 K": [0.01, 0.1, 1.0, 8.8], "600 K": [0.0078, 0.078, 0.77, 7.0], "900 K": [0.0063, 0.063, 0.62, 5.7]}, "c": {"300 K": [0.0077, 0.077, 0.76, 6.8], "600 K": [0.0062, 0.062, 0.61, 5.6], "900 K": [0.0051, 0.051, 0.5, 4.7]}}, "fermi_level_below_the_valence_band_top_eV": {"300 K": [-0.16, -0.1, -0.04, 0.04], "600 K": [-0.37, -0.25, -0.13, 0.01], "900 K": [-0.59, -0.41, -0.23, -0.03]}, "conductivity_mass_in_electron_masses": {"300 K": [3.0, 3.0, 3.0, 3.5], "600 K": [3.9, 3.9, 3.9, 4.3], "900 K": [4.8, 4.8, 4.8, 5.3]}, "seebeck_mass_in_electron_masses": {"300 K": [5.3, 5.3, 5.3, 4.6], "600 K": [4.0, 4.0, 3.9, 3.5], "900 K": [3.1, 3.1, 3.1, 2.7]}, "highest_power_factor_over_relaxation_time_1e10_W_per_m_K2_s": {"300 K": 14, "600 K": 18, "900 K": 18}, "doping_at_that_power_factor_per_cm3": {"300 K": 5e+20, "600 K": 8e+20, "900 K": 9e+20}, "seebeck_coefficient_at_that_power_factor_microvolt_per_K": {"300 K": 178, "600 K": 188, "900 K": 196}, "gap_of_these_bands_eV": 5.92}, "structure": {"cell": {"a": 10.498, "c": 11.839}, "sites": [["Cs", "9d", 0.5, 0, 0.5], ["B", "18h", 0.0564, 0.9436, 0.3866], ["B", "18h", 0.0912, 0.9088, 0.5269], ["H", "18h", 0.0966, 0.9034, 0.3067], ["H", "18h", 0.1559, 0.8441, 0.5469], ["Br", "3a", 0, 0, 0]], "relaxed_in": "r²SCAN", "starting_structure": "a calculated one from the Materials Project"}, "ground_state": {"method": "r²SCAN", "program": "dft", "energy_above_hull_meV_per_atom": 0, "magnetic_order": "none"}, "notes_on_the_results": {"notes": ["The bands are r²SCAN's, corrected by a fit to HSE06's own levels at 36 k-points. Near the edges the fit misses a point that is left out of it by about 1 meV, on average.", "The bands have a gap of 5.92 eV, against a gap of 5.27 eV in r²SCAN with spin–orbit coupling.", "Within 0.3 eV of their top, the valence bands have maxima at the zone-boundary point k = (0.5, 0, 0.5) (one valley) and at Γ (one valley, 0.03 eV lower). Here k is in the reciprocal axes of the conventional cell. Valleys with a barrier of under 15 meV between them count as one."]}, "run_times": {"this_property": ["r²SCAN+SOC single point with band energies, 4 runs (28 atoms, 32 k-points): from 11 s (bands at 6 k-points) to 45 s (bands at 95 k-points) on 16 vCPUs (AMD EPYC), summing to 86 s.", "Gaussian-process model of a hybrid's correction to the bands, 3 runs: 1 to 2 s each on 4 vCPUs (AMD EPYC), summing to 4 s.", "HSE06+SOC single point with band energies, 2 runs (28 atoms, 3×3×3 k-mesh, light settings): 3.3 min (bands at 18 k-points) and 4.2 min (bands at 12 k-points) on 16 vCPUs (AMD EPYC).", "BoltzTraP2, band interpolation and Boltzmann transport (28 atoms, 15 bands, 94 irreducible k-points): 4 s on 4 vCPUs (AMD EPYC).", "BoltzTraP2, band interpolation and search for valleys (28 atoms, 15 bands, 94 irreducible k-points): 2 s on 4 vCPUs (AMD EPYC).", "Together these used 2.4 vCPU-hours."]}}